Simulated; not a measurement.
{"formula": "Lu3Ga5O12", "space_group": "Ia-3d", "property": "infrared spectrum", "method": {"name": "r²SCAN, from the harmonic vibrations at Γ and the Born charges", "program": "dft", "known_error": "In our tests of r²SCAN on 200 measured infrared and Raman lines of 41 crystals, half of the frequencies were within 1.6% and nine in ten within 7%, soft ones worst, but no intensity was compared with a measurement."}, "notes": ["By symmetry, the optical modes are 3A1g + 8Eg + 14T2g, seen in Raman spectra alone; 17T1u, seen in infrared spectra alone; and 5A1u + 5A2g + 5A2u + 10Eu + 14T1g + 16T2u, seen in neither.", "Only a few kinds of bond are examined in naming a mode's motion, so it may also stretch others.", "The lines are at their harmonic, transverse frequencies. Stability away from Γ wasn't calculated. Intensities are areas, averaged over directions and for a mole of the formula as it's written. A relative one has the largest as 100, and is null where symmetry forbids the line. Only the main shares of the kinetic energy are given.", "The remaining notes are on the crystal's structure and ground state.", "The gap in r²SCAN is typically 20 to 30% too narrow, by our tests."], "structure": {"cell": {"a": 12.172}, "sites": [["Lu", "24c", 0.125, 0, 0.25], ["Ga", "16a", 0, 0, 0], ["Ga", "24d", 0.375, 0, 0.25], ["O", "96h", 0.0266, 0.0569, 0.6505]], "relaxed_in": "r²SCAN", "starting_structure": "a calculated one from the Materials Project"}, "values": {"infrared_active_lines": 17, "strongest_line_cm-1": 301, "its_intensity_km_per_mol": 3898, "total_intensity_km_per_mol": 13175, "highest_polar_longitudinal_frequency_cm-1": 726, "lines": [{"frequency_cm-1": 81, "symmetry": "T1u", "relative_intensity": 0, "raman_active": false, "kinetic_energy": "Lu 84%"}, {"frequency_cm-1": 89, "symmetry": "T2u", "relative_intensity": null, "raman_active": false, "kinetic_energy": "Lu 85%"}, {"frequency_cm-1": 93, "symmetry": "T1g", "relative_intensity": null, "raman_active": false, "kinetic_energy": "Lu 97%"}, {"frequency_cm-1": 96, "symmetry": "T2g", "relative_intensity": null, "raman_active": true, "kinetic_energy": "Lu 92%"}, {"frequency_cm-1": 99, "symmetry": "T1g", "relative_intensity": null, "raman_active": false, "kinetic_energy": "Lu 91%"}, {"frequency_cm-1": 103, "symmetry": "T1u", "relative_intensity": 4, "raman_active": false, "kinetic_energy": "Ga 48%, Lu 40%"}, {"frequency_cm-1": 108, "symmetry": "Eg", "relative_intensity": null, "raman_active": true, "kinetic_energy": "Lu 76%, Ga 18%"}, {"frequency_cm-1": 111, "symmetry": "T1u", "relative_intensity": 0, "raman_active": false, "kinetic_energy": "Lu 56%, Ga 36%"}, {"frequency_cm-1": 112, "symmetry": "A2u", "relative_intensity": null, "raman_active": false, "kinetic_energy": "Lu 70%, Ga 17%"}, {"frequency_cm-1": 116, "symmetry": "A2g", "relative_intensity": null, "raman_active": false, "kinetic_energy": "Lu 84%"}, {"frequency_cm-1": 119, "symmetry": "T2u", "relative_intensity": null, "raman_active": false, "kinetic_energy": "Lu 73%, Ga 23%"}, {"frequency_cm-1": 136, "symmetry": "T2u", "relative_intensity": null, "raman_active": false, "kinetic_energy": "Ga 70%, Lu 19%"}, {"frequency_cm-1": 136, "symmetry": "Eu", "relative_intensity": null, "raman_active": false, "kinetic_energy": "Lu 65%, Ga 29%"}, {"frequency_cm-1": 141, "symmetry": "T2g", "relative_intensity": null, "raman_active": true, "kinetic_energy": "Lu 93%"}, {"frequency_cm-1": 141, "symmetry": "T1u", "relative_intensity": 1, "raman_active": false, "kinetic_energy": "Ga 60%, Lu 28%"}, {"frequency_cm-1": 143, "symmetry": "T1g", "relative_intensity": null, "raman_active": false, "kinetic_energy": "Lu 55%, Ga 35%"}, {"frequency_cm-1": 161, "symmetry": "T2u", "relative_intensity": null, "raman_active": false, "kinetic_energy": "Ga 87%"}, {"frequency_cm-1": 162, "symmetry": "Eu", "relative_intensity": null, "raman_active": false, "kinetic_energy": "Ga 68%, Lu 19%"}, {"frequency_cm-1": 163, "symmetry": "T2g", "relative_intensity": null, "raman_active": true, "kinetic_energy": "Ga 66%, O 28%"}, {"frequency_cm-1": 175, "symmetry": "T1g", "relative_intensity": null, "raman_active": false, "kinetic_energy": "Ga 49%, Lu 39%"}, {"frequency_cm-1": 180, "symmetry": "T2g", "relative_intensity": null, "raman_active": true, "kinetic_energy": "Ga 74%, O 23%"}, {"frequency_cm-1": 189, "symmetry": "T1g", "relative_intensity": null, "raman_active": false, "kinetic_energy": "Ga 70%, O 18%"}, {"frequency_cm-1": 196, "symmetry": "T1u", "relative_intensity": 0, "raman_active": false, "kinetic_energy": "Ga 84%"}, {"frequency_cm-1": 212, "symmetry": "A2u", "relative_intensity": null, "raman_active": false, "kinetic_energy": "O 41%, Ga 31%, Lu 28%"}, {"frequency_cm-1": 217, "symmetry": "T1u", "relative_intensity": 16, "raman_active": false, "kinetic_energy": "Ga 52%, O 31%, Lu 17%"}, {"frequency_cm-1": 220, "symmetry": "A1u", "relative_intensity": null, "raman_active": false, "kinetic_energy": "Ga 89%"}, {"frequency_cm-1": 225, "symmetry": "Eu", "relative_intensity": null, "raman_active": false, "kinetic_energy": "Ga 75%"}, {"frequency_cm-1": 225, "symmetry": "T2u", "relative_intensity": null, "raman_active": false, "kinetic_energy": "Ga 68%, O 25%"}, {"frequency_cm-1": 234, "symmetry": "T2g", "relative_intensity": null, "raman_active": true, "kinetic_energy": "O 55%, Ga 43%"}, {"frequency_cm-1": 236, "symmetry": "T2u", "relative_intensity": null, "raman_active": false, "kinetic_energy": "Ga 69%, O 27%"}, {"frequency_cm-1": 253, "symmetry": "Eg", "relative_intensity": null, "raman_active": true, "kinetic_energy": "Ga 49%, O 28%, Lu 23%"}, {"frequency_cm-1": 255, "symmetry": "T1u", "relative_intensity": 6, "raman_active": false, "kinetic_energy": "Ga 84%"}, {"frequency_cm-1": 255, "symmetry": "T2u", "relative_intensity": null, "raman_active": false, "kinetic_energy": "Ga 80%"}, {"frequency_cm-1": 263, "symmetry": "A1u", "relative_intensity": null, "raman_active": false, "kinetic_energy": "Ga 78%, O 22%"}, {"frequency_cm-1": 265, "symmetry": "A2g", "relative_intensity": null, "raman_active": false, "kinetic_energy": "Ga 55%, O 29%, Lu 15%"}, {"frequency_cm-1": 266, "symmetry": "T2g", "relative_intensity": null, "raman_active": true, "kinetic_energy": "O 60%, Ga 38%"}, {"frequency_cm-1": 272, "symmetry": "Eu", "relative_intensity": null, "raman_active": false, "kinetic_energy": "Ga 80%, O 19%"}, {"frequency_cm-1": 281, "symmetry": "T1g", "relative_intensity": null, "raman_active": false, "kinetic_energy": "O 99%"}, {"frequency_cm-1": 287, "symmetry": "T1u", "relative_intensity": 0, "raman_active": false, "kinetic_energy": "Ga 57%, O 32%"}, {"frequency_cm-1": 297, "symmetry": "Eg", "relative_intensity": null, "raman_active": true, "kinetic_energy": "O 97%"}, {"frequency_cm-1": 300, "symmetry": "T1g", "relative_intensity": null, "raman_active": false, "kinetic_energy": "O 88%"}, {"frequency_cm-1": 301, "symmetry": "T1u", "relative_intensity": 100, "raman_active": false, "kinetic_energy": "O 73%, Ga 21%"}, {"frequency_cm-1": 309, "symmetry": "A2g", "relative_intensity": null, "raman_active": false, "kinetic_energy": "O 82%, Ga 18%"}, {"frequency_cm-1": 315, "symmetry": "T1u", "relative_intensity": 18, "raman_active": false, "kinetic_energy": "O 88%"}, {"frequency_cm-1": 318, "symmetry": "A2u", "relative_intensity": null, "raman_active": false, "kinetic_energy": "O 78%, Ga 19%"}, {"frequency_cm-1": 321, "symmetry": "T2u", "relative_intensity": null, "raman_active": false, "kinetic_energy": "O 85%"}, {"frequency_cm-1": 325, "symmetry": "T1g", "relative_intensity": null, "raman_active": false, "kinetic_energy": "O 97%"}, {"frequency_cm-1": 332, "symmetry": "Eu", "relative_intensity": null, "raman_active": false, "kinetic_energy": "O 91%"}, {"frequency_cm-1": 334, "symmetry": "T2u", "relative_intensity": null, "raman_active": false, "kinetic_energy": "O 77%, Ga 23%"}, {"frequency_cm-1": 346, "symmetry": "T2g", "relative_intensity": null, "raman_active": true, "kinetic_energy": "O 83%, Ga 17%"}, {"frequency_cm-1": 347, "symmetry": "A2u", "relative_intensity": null, "raman_active": false, "kinetic_energy": "O 67%, Ga 33%", "motion": "stretches Ga–O"}, {"frequency_cm-1": 353, "symmetry": "Eg", "relative_intensity": null, "raman_active": true, "kinetic_energy": "O 98%"}, {"frequency_cm-1": 355, "symmetry": "A1g", "relative_intensity": null, "raman_active": true, "kinetic_energy": "O 100%"}, {"frequency_cm-1": 369, "symmetry": "T1u", "relative_intensity": 33, "raman_active": false, "kinetic_energy": "O 83%, Ga 17%", "motion": "stretches Ga–O"}, {"frequency_cm-1": 373, "symmetry": "T1g", "relative_intensity": null, "raman_active": false, "kinetic_energy": "O 96%"}, {"frequency_cm-1": 375, "symmetry": "T1u", "relative_intensity": 70, "raman_active": false, "kinetic_energy": "O 63%, Ga 37%", "motion": "stretches Ga–O"}, {"frequency_cm-1": 392, "symmetry": "T2u", "relative_intensity": null, "raman_active": false, "kinetic_energy": "O 88%"}, {"frequency_cm-1": 394, "symmetry": "A1u", "relative_intensity": null, "raman_active": false, "kinetic_energy": "O 96%"}, {"frequency_cm-1": 398, "symmetry": "Eu", "relative_intensity": null, "raman_active": false, "kinetic_energy": "O 91%", "motion": "stretches Ga–O"}, {"frequency_cm-1": 401, "symmetry": "T2g", "relative_intensity": null, "raman_active": true, "kinetic_energy": "O 97%"}, {"frequency_cm-1": 411, "symmetry": "T2g", "relative_intensity": null, "raman_active": true, "kinetic_energy": "O 93%"}, {"frequency_cm-1": 415, "symmetry": "T1u", "relative_intensity": 0, "raman_active": false, "kinetic_energy": "O 91%"}, {"frequency_cm-1": 419, "symmetry": "T1g", "relative_intensity": null, "raman_active": false, "kinetic_energy": "O 99%"}, {"frequency_cm-1": 432, "symmetry": "Eg", "relative_intensity": null, "raman_active": true, "kinetic_energy": "O 85%"}, {"frequency_cm-1": 444, "symmetry": "A2g", "relative_intensity": null, "raman_active": false, "kinetic_energy": "O 94%"}, {"frequency_cm-1": 465, "symmetry": "T2u", "relative_intensity": null, "raman_active": false, "kinetic_energy": "O 96%"}, {"frequency_cm-1": 481, "symmetry": "Eu", "relative_intensity": null, "raman_active": false, "kinetic_energy": "O 96%"}, {"frequency_cm-1": 487, "symmetry": "T1u", "relative_intensity": 0, "raman_active": false, "kinetic_energy": "O 89%", "motion": "stretches Ga–O"}, {"frequency_cm-1": 487, "symmetry": "T1g", "relative_intensity": null, "raman_active": false, "kinetic_energy": "O 96%"}, {"frequency_cm-1": 488, "symmetry": "Eg", "relative_intensity": null, "raman_active": true, "kinetic_energy": "O 100%"}, {"frequency_cm-1": 493, "symmetry": "T2u", "relative_intensity": null, "raman_active": false, "kinetic_energy": "O 92%", "motion": "stretches Ga–O"}, {"frequency_cm-1": 501, "symmetry": "T2g", "relative_intensity": null, "raman_active": true, "kinetic_energy": "O 97%"}, {"frequency_cm-1": 511, "symmetry": "Eu", "relative_intensity": null, "raman_active": false, "kinetic_energy": "O 88%"}, {"frequency_cm-1": 516, "symmetry": "T2u", "relative_intensity": null, "raman_active": false, "kinetic_energy": "O 92%", "motion": "stretches Ga–O"}, {"frequency_cm-1": 524, "symmetry": "T2g", "relative_intensity": null, "raman_active": true, "kinetic_energy": "O 92%", "motion": "stretches Ga–O"}, {"frequency_cm-1": 535, "symmetry": "A1g", "relative_intensity": null, "raman_active": true, "kinetic_energy": "O 100%"}, {"frequency_cm-1": 564, "symmetry": "A1u", "relative_intensity": null, "raman_active": false, "kinetic_energy": "O 84%, Ga 16%", "motion": "stretches Ga–O"}, {"frequency_cm-1": 588, "symmetry": "T1g", "relative_intensity": null, "raman_active": false, "kinetic_energy": "O 88%", "motion": "stretches Ga–O"}, {"frequency_cm-1": 601, "symmetry": "T1u", "relative_intensity": 39, "raman_active": false, "kinetic_energy": "O 89%", "motion": "stretches Ga–O"}, {"frequency_cm-1": 610, "symmetry": "T2g", "relative_intensity": null, "raman_active": true, "kinetic_energy": "O 90%", "motion": "stretches Ga–O"}, {"frequency_cm-1": 613, "symmetry": "T2u", "relative_intensity": null, "raman_active": false, "kinetic_energy": "O 89%", "motion": "stretches Ga–O"}, {"frequency_cm-1": 623, "symmetry": "T2g", "relative_intensity": null, "raman_active": true, "kinetic_energy": "O 88%", "motion": "stretches Ga–O"}, {"frequency_cm-1": 637, "symmetry": "T1u", "relative_intensity": 46, "raman_active": false, "kinetic_energy": "O 89%", "motion": "stretches Ga–O"}, {"frequency_cm-1": 654, "symmetry": "Eg", "relative_intensity": null, "raman_active": true, "kinetic_energy": "O 85%", "motion": "stretches Ga–O"}, {"frequency_cm-1": 654, "symmetry": "Eu", "relative_intensity": null, "raman_active": false, "kinetic_energy": "O 86%", "motion": "stretches Ga–O"}, {"frequency_cm-1": 669, "symmetry": "T2u", "relative_intensity": null, "raman_active": false, "kinetic_energy": "O 91%", "motion": "stretches Ga–O"}, {"frequency_cm-1": 678, "symmetry": "T1g", "relative_intensity": null, "raman_active": false, "kinetic_energy": "O 93%", "motion": "stretches Ga–O"}, {"frequency_cm-1": 695, "symmetry": "Eg", "relative_intensity": null, "raman_active": true, "kinetic_energy": "O 100%", "motion": "stretches Ga–O"}, {"frequency_cm-1": 704, "symmetry": "T1u", "relative_intensity": 4, "raman_active": false, "kinetic_energy": "O 90%", "motion": "stretches Ga–O"}, {"frequency_cm-1": 714, "symmetry": "Eu", "relative_intensity": null, "raman_active": false, "kinetic_energy": "O 97%", "motion": "stretches Ga–O"}, {"frequency_cm-1": 736, "symmetry": "T1g", "relative_intensity": null, "raman_active": false, "kinetic_energy": "O 97%", "motion": "stretches Ga–O"}, {"frequency_cm-1": 738, "symmetry": "T2u", "relative_intensity": null, "raman_active": false, "kinetic_energy": "O 97%", "motion": "stretches Ga–O"}, {"frequency_cm-1": 740, "symmetry": "A2u", "relative_intensity": null, "raman_active": false, "kinetic_energy": "O 99%", "motion": "stretches Ga–O"}, {"frequency_cm-1": 755, "symmetry": "A1u", "relative_intensity": null, "raman_active": false, "kinetic_energy": "O 87%", "motion": "stretches Ga–O"}, {"frequency_cm-1": 757, "symmetry": "A2g", "relative_intensity": null, "raman_active": false, "kinetic_energy": "O 89%", "motion": "stretches Ga–O"}, {"frequency_cm-1": 761, "symmetry": "A1g", "relative_intensity": null, "raman_active": true, "kinetic_energy": "O 100%", "motion": "stretches Ga–O"}, {"frequency_cm-1": 763, "symmetry": "T2g", "relative_intensity": null, "raman_active": true, "kinetic_energy": "O 90%", "motion": "stretches Ga–O"}]}, "ground_state": {"method": "r²SCAN", "program": "dft", "energy_above_hull_meV_per_atom": 0, "magnetic_order": "none"}, "notes_on_the_results": {"notes": ["The Born charges, as means over directions and each element's atoms, are 3.75 for Lu, 2.99 for Ga and −2.18 for O. A flat surface's strongest phonon polariton, at which the permittivity is −1, lies at 684 cm⁻¹."]}, "run_times": {"this_property": ["r²SCAN DFPT Γ-point phonons, permittivity and Born charges with their ground state (80 atoms, 3×3×3 k-mesh, further k-points of its own for the field's response): 8.7 min on 16 vCPUs (AMD EPYC)."]}}